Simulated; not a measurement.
{"formula": "CaSn5Se6", "space_group": "C2/m", "property": "lattice thermal conductivity", "of": {"temperature_K": 300}, "method": {"name": "harmonic phonons by finite displacements in r²SCAN+rVV10", "program": "Our DFT code for the forces and phonopy 4.13 for the interpolation, with our own scripts for the force constants and sums", "known_error": "In our tests of r²SCAN, 11 of 136 crystals with a measured structure had an imaginary mode, and in 7 crystals whose lowest mode was at 20i to 73i cm⁻¹, VASP's lay within 9 cm⁻¹ of it."}, "notes": ["The values leave out spin–orbit coupling."], "caution": "The crystal's structure or ground state is in some doubt; see the notes after the results.", "values": {"conductivity_W_per_m_K": null}, "structure": {"cell": {"a": 7.338, "b": 12.709, "c": 7.345, "beta": 109.46}, "sites": [["Ca", "2a", 0, 0, 0], ["Sn", "2d", 0, 0.5, 0.5], ["Sn", "4g", 0, 0.3305, 0], ["Sn", "4h", 0, 0.1631, 0.5], ["Se", "4i", 0.2458, 0, 0.7501], ["Se", "8j", 0.2461, 0.1648, 0.2457]], "relaxed_in": "r²SCAN+rVV10", "starting_structure": "a calculated one from the Alexandria database"}, "ground_state": {"method": "r²SCAN+rVV10", "program": "our DFT code", "energy_above_hull_meV_per_atom": 54, "magnetic_order": "none"}, "notes_on_the_results": {"notes": ["No conductivity was calculated, since the Boltzmann equation needs every phonon to be real.", "There are imaginary modes at 1 of the 6 wavevectors that were calculated. The lowest calculated mode is 16i cm⁻¹ at Γ. It has 56% of its kinetic energy on Se and 43% on Sn. Se moves furthest. So the crystal would probably distort at 0 K, unless zero-point motion prevents it. Heat can make such a structure stable, which harmonic phonons can't show. The interpolation between the waves goes down to 34i cm⁻¹, which may be its own error.", "The remaining notes are on the crystal's structure and ground state.", "In r²SCAN+rVV10, a gap as narrow as this crystal's is often half the real one, or less."]}, "run_times": {"this_property": ["Our DFT code, r²SCAN+rVV10 single point, 99 runs: from 15 s (12 atoms, 192 k-points) to 2.8 min (24 atoms, 96 k-points) on 16 vCPUs, summing to 2.0 h.", "phonopy, phonon spectrum and thermal properties from given force constants (12 atoms): 2 s on 4 vCPUs (AMD EPYC).", "phonopy, phonon density of states from given force constants (12 atoms): 1 s on 4 vCPUs (AMD EPYC).", "Together these used 32 vCPU-hours."]}}